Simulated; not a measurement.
{"formula": "Ca6N3I2Br", "space_group": "P-3m1", "property": "orbital make-up of the electronic states", "method": {"name": "r²SCAN, with Löwdin's projections of the states", "program": "our DFT code", "known_error": "In our tests on 61 crystals, our DFT code and VASP agreed within 0.05 eV on a centre and 1 point on a share nine times in ten, but another choice of orbitals often changes a share by 10 to 60% of itself, and typically moves a centre by 0.1 eV, or by 0.3 for an early metal's d and 0.7 for a metal's p."}, "notes": ["Our DFT code projects the states on free atoms' orbitals, made orthogonal by Löwdin's method, and our own script averages over energy, so counts and shares are approximate.", "A shell's centre is the mean energy of the middle 80% of its filled states, over all its element's atoms, and its marks are the means around their 10% and 90% points. Its count includes its share of the bonds, so a formally empty shell has one too.", "What a shell has below the lowest energy that is counted, as in the 2s bands of N, O and F, is left out, so its count can be short.", "Energies are from the valence-band top, and states are counted down to −12 eV. A shell may have gaps between its marks, so its centre is a mean and needn't be a level. Weight in a distant band can pull a mark far out, and the centre too.", "The shares of the highest filled and the lowest empty state are means over any states that are degenerate with them. Those within 0.3 eV can differ, since a flatter band nearby can outweigh that state.", "The rest of the states lies in shells that aren't named, such as most elements' outer s, or in no orbital, as between the atoms. Most metals' empty p shells aren't projected on, so their neighbours' counts and shares take in part of that weight.", "The empty d shell of Ca is projected on for the shares, and not for the counts.", "The d shell of Ca is wide enough to take in part of the neighbours' states, so its weight in the filled states can be too high.", "These states are calculated without spin–orbit coupling, which would split Br 4p and I 5p.", "The remaining notes are on the crystal's structure and ground state.", "The gap in r²SCAN is typically 20 to 30% too narrow, by our tests.", "With spin–orbit coupling a gap in r²SCAN is usually too narrow, so it needn't be nearer the real one than the gap without."], "values": {"filled_shells": {"N 2p": {"electrons_per_atom": 4.9, "centre_eV": -0.41, "lower_mark_eV": -1.0, "upper_mark_eV": -0.1}, "I 5p": {"electrons_per_atom": 5.7, "centre_eV": -2.96, "lower_mark_eV": -4.3, "upper_mark_eV": -1.2}, "Br 4p": {"electrons_per_atom": 5.7, "centre_eV": -3.99, "lower_mark_eV": -4.8, "upper_mark_eV": -2.9}}, "shares_within_0.3_eV_of_the_valence_band_top_percent": {"N 2p": 76, "Ca 3d": 18, "I 5p": 2, "the rest": 4}, "shares_within_0.3_eV_of_the_conduction_band_bottom_percent": {"Ca 3d": 90, "N 2p": 1, "the rest": 9}, "shares_of_the_highest_filled_state_percent": {"N 2p": 58, "I 5p": 26, "Ca 3d": 14, "Br 4p": 1, "the rest": 1}, "shares_of_the_lowest_empty_state_percent": {"Ca 3d": 90, "the rest": 10}}, "structure": {"cell": {"a": 3.772, "c": 21.379}, "sites": [["Ca", "2c", 0, 0, 0.285], ["Ca", "2d", "1/3", "2/3", 0.056], ["Ca", "2d", "1/3", "2/3", 0.6029], ["N", "1a", 0, 0, 0], ["N", "2d", "1/3", "2/3", 0.3411], ["I", "2d", "1/3", "2/3", 0.8295], ["Br", "1b", 0, 0, 0.5]], "relaxed_in": "r²SCAN", "starting_structure": "a calculated one, made by putting other elements into a structure from the Materials Project or the Crystallography Open Database and relaxing it with the learned potential PET-OMat"}, "ground_state": {"method": "r²SCAN", "program": "our DFT code", "energy_above_hull_meV_per_atom": 4, "magnetic_order": "none"}, "run_times": {"this_property": ["Our DFT code, r²SCAN single point with density of states, 2 runs (12 atoms, 192 k-points, 867-point k-mesh for the density of states): 22 to 23 s each on 16 vCPUs (Intel Xeon).", "Of these, the runs added for the analysis of the shells (methods run: r²SCAN) used 5.9 vCPU-minutes.", "Of these, the runs added for the analysis of the band edges (methods run: r²SCAN) used 6.1 vCPU-minutes.", "A calculation may also rest on runs that weren't added for it."]}}